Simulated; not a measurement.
{"material": "amorphous SiO₂/largely crystalline HfO₂ with an oxide layer of 75% Tb and 25% Mg", "family": "dipole layers between amorphous silica and largely crystalline hafnia", "design": {"dopant": "Tb", "codopant": "Mg", "share": 25}, "added_cations_1e14_per_cm2": {"Mg": 1.81, "Tb": 5.44}, "method": "Learned potentials made this structure. NEP89 quenched the two films, and PET-MAD relaxed them, and then, with every mass set to 25 u, melted the middle of the stack at 5000 K, held it at 3200 K for 4.5 ps, cooled it to 1400 K in 9 ps and then to 100 K, and relaxed it. r²SCAN in our DFT code at 500 eV (PAW, Γ point, dipole correction) then relaxed it for up to 12 steps, towards 0.12 eV/Å. Atoms tagged 0 stayed where the potentials put them, and those tagged 2 moved as one body. The undoped stacks' and crystalline oxides' values were calculated beforehand in our DFT code, with the same PAW files. A threshold shift is the vacuum step of a blank, which is the same stack with a layer of HfO₂, less this stack's. The learned potential is poor for open 4f shells, so it melted Y in place of Tb, and only the DFT relaxation tells the two apart. There Tb is trivalent, with its 4f electrons held in the core, so their levels are left out of the gap.", "check_against_measurements": "This method missed its check: for six elements, differences between mean shifts were 0.32 V off, where 0.25 was allowed and predicting no change gives 0.44. That supports a large change's direction, and not its size. The other quantities are unchecked. No measured shift was compared for Tb.", "limits": "There is no silicon channel, gate metal or fixed charge, and the layer was put at the interface by hand. The potentials have no explicit long-range electrostatics. PET-MAD's energies favour large dipoles more than r²SCAN's do, so it probably exaggerates differences between layers. The slab's free faces can set its gap. The melt's height is fixed by an assumed volume for each oxide, which the added thickness mostly repeats.", "note": "This is one small glass. Its step scatters from glass to glass by 0.6 to 1.2 V, depending on the layer, so only the mean of many is a prediction. A state's shares are as our DFT code divides it among the atoms, and another division would give other shares.", "caution": "Some of these results are doubtful; see the notes after them.", "zero_of_the_shifts": "The blank only adds HfO₂ to HfO₂, which should shift nothing, yet its vacuum step lies 0.26 ± 0.05 V from that of the stack with no layer, for an unknown cause. So the zero of these shifts is unsure by about that much, and those from the blank were mostly more negative than the measured ones.", "threshold_shift_of_all_cells_V": {"mean": -0.389, "standard_error": 0.071, "cells": 128, "mean_from_the_stack_with_no_layer": -0.124}, "r2SCAN": {"vacuum_step_hafnia_less_silica_eV": -1.089, "slab_gap_eV": 4.118, "highest_filled_state_shares": {"O": 0.94, "Si": 0.0, "Hf": 0.05, "Mg": 0.0, "Tb": 0.0}, "lowest_empty_state_shares": {"O": 0.45, "Si": 0.0, "Hf": 0.53, "Mg": 0.0, "Tb": 0.01}, "threshold_shift_V": -0.47, "largest_force_left_eV_per_angstrom": 0.101, "dopants": {"Mg": {"effective_coordination_number": 4.01, "oxygen_bond_angstrom": 2.008, "share_of_its_oxygens_on_Si": 0.38, "share_of_its_oxygens_on_Hf": 0.5}, "Tb": {"effective_coordination_number": 5.23, "oxygen_bond_angstrom": 2.285, "share_of_its_oxygens_on_Si": 0.31, "share_of_its_oxygens_on_Hf": 0.73}}, "Si_O_Si_bridges": 41, "oxygens_on_one_Si": 14, "O_O_bonds": 0}, "structure_from_the_learned_potentials": {"cell_angstrom": [10.5, 10.5, 29.0], "elements": "O O Si O O O O Si Si O O Si O O O Si O O Si Si Si O O Si O O O Si O O Si Si O O O O O Si Si O O O Si Si O O Si O O Si O O O O O O O O O Si O Si Si O O O O Si Si O O Si O Hf O Hf O Hf Hf O O Hf Hf O O O O Hf O O O O O O O Hf O Hf O Hf O Hf O O Hf O O Hf O O O Hf O Hf O O O O O Hf O O O Hf O O O O Hf Hf O Hf Hf Hf O O O Hf O O O O O Hf O O O Mg Tb O O Tb Tb O O Tb Tb Mg O O O O Tb", "tags": "0111010001010011100100100000110011000100101011101110101000011010111101111122111211212222112221121111121221112222222211111211121212211212222112221111111111111111111", "positions_angstrom": [[2.293, 9.936, 7.261], [8.104, 0.559, 9.695], [5.759, 8.866, 11.388], [2.842, 5.362, 10.928], [10.026, 10.475, 7.466], [9.658, 5.834, 12.193], [7.614, 9.796, 6.157], [3.198, 8.731, 6.666], [0.568, 2.601, 8.734], [3.88, 0.918, 12.436], [9.346, 1.275, 5.369], [3.269, 9.905, 12.719], [1.461, 1.271, 8.742], [9.196, 4.045, 5.5], [5.623, 2.811, 12.189], [6.752, 6.345, 9.822], [10.31, 3.487, 13.512], [6.15, 9.936, 8.313], [1.002, 10.329, 8.16], [6.296, 4.414, 12.234], [3.392, 6.002, 7.543], [3.493, 7.612, 7.819], [7.48, 4.367, 13.286], [0.441, 7.893, 5.866], [5.853, 1.203, 6.351], [0.282, 7.858, 7.508], [1.754, 5.787, 7.609], [6.083, 5.442, 6.808], [8.303, 6.814, 10.079], [5.836, 10.472, 10.776], [0.398, 6.431, 8.318], [9.341, 2.633, 6.29], [6.586, 4.964, 10.688], [3.631, 2.865, 10.483], [2.081, 8.043, 5.594], [0.166, 2.857, 7.192], [4.703, 9.292, 6.185], [2.969, 4.205, 9.802], [6.062, 10.117, 6.696], [10.09, 9.16, 5.285], [3.137, 3.423, 13.019], [6.029, 2.026, 8.812], [4.217, 5.591, 15.806], [9.2, 10.286, 6.061], [0.924, 9.413, 9.52], [1.491, 3.787, 9.3], [0.54, 9.567, 11.083], [9.614, 5.577, 7.722], [10.267, 0.458, 11.311], [3.991, 2.5, 12.026], [9.796, 2.509, 9.767], [6.267, 6.156, 8.251], [3.771, 6.662, 14.629], [4.55, 5.86, 6.341], [1.829, 9.655, 12.05], [10.116, 6.56, 5.354], [7.469, 5.895, 6.035], [5.995, 3.833, 6.812], [8.076, 2.392, 7.269], [6.522, 0.559, 9.404], [6.889, 8.97, 12.508], [9.087, 5.544, 6.146], [9.082, 1.386, 10.703], [3.85, 4.76, 8.512], [10.05, 8.336, 11.509], [4.021, 6.603, 17.093], [5.89, 7.633, 10.363], [9.674, 6.849, 10.949], [6.465, 2.39, 7.294], [8.224, 1.729, 12.023], [0.371, 6.49, 9.901], [10.31, 5.08, 13.497], [6.174, 9.49, 17.405], [7.436, 7.995, 17.51], [4.585, 0.717, 21.706], [8.077, 1.979, 23.284], [9.912, 9.971, 14.299], [1.094, 4.139, 19.25], [3.154, 5.383, 12.869], [6.323, 3.13, 23.713], [4.321, 1.806, 16.048], [3.328, 8.41, 15.871], [9.823, 4.565, 22.182], [2.55, 2.258, 18.951], [4.584, 5.967, 21.7], [9.83, 0.689, 23.659], [1.073, 0.723, 21.701], [4.579, 7.227, 23.282], [4.345, 3.968, 18.059], [2.993, 4.579, 20.082], [9.832, 8.38, 23.712], [8.08, 8.695, 21.898], [4.582, 8.694, 21.893], [6.401, 9.706, 20.076], [8.464, 4.454, 17.73], [4.578, 1.979, 23.285], [2.908, 4.576, 15.804], [4.501, 2.835, 19.719], [7.129, 0.432, 14.495], [3.076, 2.885, 16.941], [1.396, 8.048, 15.989], [1.074, 1.98, 23.283], [8.148, 2.688, 15.746], [1.074, 3.447, 21.892], [1.076, 7.23, 23.278], [1.162, 6.05, 18.432], [7.273, 7.21, 15.735], [9.366, 2.558, 17.407], [6.333, 0.689, 23.656], [4.577, 3.441, 21.89], [2.826, 5.937, 23.644], [9.83, 9.817, 22.185], [8.072, 5.973, 21.701], [2.825, 4.56, 22.179], [8.074, 3.446, 21.894], [1.068, 5.97, 21.698], [9.9, 9.929, 20.116], [5.164, 1.303, 18.777], [0.872, 9.678, 18.138], [0.169, 9.783, 16.174], [4.027, 7.786, 19.441], [2.827, 8.377, 23.71], [2.814, 10.127, 20.077], [4.62, 9.702, 19.065], [10.468, 2.263, 19.207], [6.328, 5.938, 23.658], [9.833, 4.712, 20.089], [6.327, 8.379, 23.715], [4.547, 5.998, 19.15], [6.332, 9.813, 22.187], [8.085, 0.722, 21.703], [1.087, 0.606, 19.547], [8.015, 5.407, 19.404], [6.326, 4.564, 22.184], [0.913, 3.713, 17.257], [9.824, 3.131, 23.712], [2.827, 0.688, 23.652], [8.078, 7.227, 23.286], [2.826, 3.129, 23.71], [8.902, 7.197, 18.872], [3.598, 9.648, 17.295], [1.079, 8.697, 21.888], [9.823, 5.939, 23.654], [2.83, 9.813, 22.185], [8.019, 1.339, 18.127], [4.265, 8.83, 12.011], [5.115, 5.383, 12.724], [8.033, 0.278, 19.75], [8.011, 8.924, 14.357], [1.323, 5.694, 13.714], [6.114, 4.387, 20.027], [0.421, 7.845, 19.442], [1.004, 5.766, 16.175], [5.525, 4.754, 15.693], [6.429, 6.516, 18.59], [7.6, 4.878, 15.403], [6.337, 1.106, 16.572], [6.51, 0.932, 12.626], [8.932, 9.084, 16.646], [3.252, 9.625, 14.302], [0.001, 1.288, 16.232], [9.669, 5.642, 14.929], [9.262, 1.697, 14.086]]}, "structure_after_r2SCAN": {"cell_angstrom": [10.5, 10.5, 29.0], "elements": "O O Si O O O O Si Si O O Si O O O Si O O Si Si Si O O Si O O O Si O O Si Si O O O O O Si Si O O O Si Si O O Si O O Si O O O O O O O O O Si O Si Si O O O O Si Si O O Si O Hf O Hf O Hf Hf O O Hf Hf O O O O Hf O O O O O O O Hf O Hf O Hf O Hf O O Hf O O Hf O O O Hf O Hf O O O O O Hf O O O Hf O O O O Hf Hf O Hf Hf Hf O O O Hf O O O O O Hf O O O Mg Tb O O Tb Tb O O Tb Tb Mg O O O O Tb", "tags": "0111010001010011100100100000110011000100101011101110101000011010111101111122111211212222112221121111121221112222222211111211121212211212222112221111111111111111111", "positions_angstrom": [[2.293, 9.936, 7.261], [8.105, 0.544, 9.639], [5.699, 8.92, 11.355], [2.814, 5.457, 10.88], [10.026, 10.475, 7.466], [9.454, 5.969, 12.082], [7.614, 9.796, 6.157], [3.198, 8.731, 6.666], [0.568, 2.601, 8.734], [3.857, 1.061, 12.31], [9.346, 1.275, 5.369], [3.23, 10.069, 12.629], [1.461, 1.271, 8.742], [9.196, 4.045, 5.5], [5.534, 2.982, 12.148], [6.709, 6.446, 9.797], [10.277, 3.784, 13.483], [6.15, 9.936, 8.313], [1.002, 10.329, 8.16], [6.222, 4.558, 12.219], [3.392, 6.002, 7.543], [3.493, 7.612, 7.819], [7.404, 4.442, 13.269], [0.441, 7.893, 5.866], [5.853, 1.203, 6.351], [0.282, 7.858, 7.508], [1.754, 5.787, 7.609], [6.083, 5.442, 6.808], [8.238, 7.003, 9.972], [5.823, 10.524, 10.756], [0.398, 6.431, 8.318], [9.341, 2.633, 6.29], [6.57, 5.092, 10.694], [3.576, 2.937, 10.436], [2.081, 8.043, 5.594], [0.166, 2.857, 7.192], [4.703, 9.292, 6.185], [2.92, 4.272, 9.783], [6.062, 10.117, 6.696], [10.09, 9.16, 5.285], [3.044, 3.582, 12.958], [6.029, 2.026, 8.812], [4.063, 6.016, 15.664], [9.2, 10.286, 6.061], [0.917, 9.426, 9.516], [1.447, 3.824, 9.294], [0.497, 9.659, 11.057], [9.614, 5.577, 7.722], [10.231, 0.553, 11.245], [3.912, 2.653, 11.986], [9.758, 2.556, 9.706], [6.267, 6.156, 8.251], [3.654, 7.065, 14.471], [4.55, 5.86, 6.341], [1.78, 9.77, 12.019], [10.116, 6.56, 5.354], [7.469, 5.895, 6.035], [5.995, 3.833, 6.812], [8.076, 2.392, 7.269], [6.521, 0.566, 9.386], [6.849, 8.955, 12.443], [9.087, 5.544, 6.146], [9.034, 1.441, 10.629], [3.85, 4.76, 8.512], [9.989, 8.449, 11.479], [3.763, 7.01, 16.953], [5.779, 7.695, 10.31], [9.587, 6.994, 10.866], [6.465, 2.39, 7.294], [8.128, 1.864, 11.886], [0.318, 6.557, 9.893], [10.211, 5.367, 13.389], [5.96, 9.941, 17.279], [7.245, 8.47, 17.385], [4.331, 1.329, 21.536], [7.823, 2.591, 23.115], [9.797, 10.417, 14.196], [0.861, 4.658, 19.085], [3.073, 5.552, 12.83], [6.069, 3.742, 23.544], [4.093, 2.262, 15.88], [3.185, 8.811, 15.804], [9.569, 5.177, 22.012], [2.304, 2.772, 18.832], [4.33, 6.579, 21.53], [9.576, 1.3, 23.489], [0.82, 1.334, 21.531], [4.325, 7.838, 23.112], [4.093, 4.447, 17.918], [2.743, 5.138, 19.92], [9.578, 8.992, 23.542], [7.826, 9.307, 21.729], [4.328, 9.306, 21.723], [6.15, 10.262, 19.924], [8.254, 4.923, 17.586], [4.324, 2.591, 23.115], [2.771, 4.98, 15.56], [4.252, 3.325, 19.582], [6.954, 0.726, 14.356], [2.869, 3.338, 16.79], [1.241, 8.515, 15.833], [0.82, 2.592, 23.114], [7.895, 3.068, 15.656], [0.82, 4.058, 21.722], [0.822, 7.842, 23.109], [0.928, 6.554, 18.262], [7.131, 7.617, 15.641], [9.135, 3.008, 17.288], [6.08, 1.301, 23.486], [4.323, 4.053, 21.72], [2.572, 6.549, 23.474], [9.576, 10.429, 22.015], [7.819, 6.584, 21.532], [2.571, 5.172, 22.01], [7.82, 4.058, 21.724], [0.814, 6.582, 21.529], [9.646, 10.492, 19.954], [4.905, 1.819, 18.612], [0.684, 10.128, 18.04], [0.017, 10.242, 16.075], [3.764, 8.284, 19.256], [2.573, 8.989, 23.54], [2.586, 10.684, 19.923], [4.376, 10.197, 18.917], [10.227, 2.798, 19.07], [6.074, 6.549, 23.488], [9.608, 5.275, 19.93], [6.073, 8.991, 23.545], [4.311, 6.489, 19.005], [6.079, 10.424, 22.018], [7.831, 1.334, 21.533], [0.849, 1.128, 19.385], [7.778, 5.907, 19.246], [6.072, 5.176, 22.014], [0.745, 4.206, 17.094], [9.571, 3.743, 23.542], [2.573, 1.3, 23.482], [7.825, 7.839, 23.116], [2.572, 3.741, 23.54], [8.67, 7.694, 18.757], [3.394, 10.15, 17.139], [0.825, 9.309, 21.718], [9.57, 6.55, 23.484], [2.576, 10.425, 22.015], [7.788, 1.796, 17.988], [4.202, 8.954, 11.961], [5.049, 5.537, 12.716], [7.8, 0.785, 19.608], [7.945, 9.244, 14.265], [1.207, 6.031, 13.506], [5.868, 4.924, 19.871], [0.214, 8.318, 19.36], [0.882, 6.231, 16.008], [5.385, 5.196, 15.669], [6.193, 7.029, 18.447], [7.456, 5.293, 15.318], [6.123, 1.539, 16.389], [6.378, 1.136, 12.501], [8.784, 9.519, 16.533], [3.24, 9.955, 14.218], [-0.196, 1.739, 16.167], [9.555, 6.014, 14.771], [9.033, 2.102, 13.995]]}, "notes_on_the_results": {"known_limit": "Where our DFT code holds a lanthanide's 4f shell in the core, it uses pslibrary's PAW files with an added f projector. That projector was set by agreement with VASP, so a repeat in VASP isn't wholly independent. "}, "run_times": ["melt and quench of 2 cells with the learned potential PET-MAD, 64 runs (163 atoms): 2,876 to 5,284 s each on 4 vCPUs (AMD EPYC, Intel Xeon).", "r²SCAN relaxation in our DFT code, 128 runs (163 atoms): 132 to 1,214 s each on 16 vCPUs (AMD EPYC, Intel Xeon).", "HSE06 single point in our DFT code, 4 runs (163 atoms): 536 to 1,090 s each on 16 vCPUs (AMD EPYC, Intel Xeon)."]}